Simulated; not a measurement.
{"formula": "Li4RuH6", "space_group": "R-3c", "property": "electric field gradients and quadrupole couplings", "method": {"name": "r²SCAN", "program": "dft", "known_error": "In our tests on 74 crystals, 83 quadrupole couplings of various elements lay typically 10% from the measured ones, and within 25% four times in five, though small ones can be far off."}, "notes": ["The gradients are for atoms at rest. Vzz is the tensor's principal value of largest size. A coupling is the size of eQVzz/h, for the isotope's tabulated quadrupole moment Q (Stone, IAEA, INDC(NDS)-0833, 2021). A site's number counts its element's sites in the structure's order.", "Our tests had no ²H.", "The remaining notes are on the crystal's structure and ground state.", "The gap in r²SCAN is typically 20 to 30% too narrow, by our tests."], "values": {"sites": {"Li1": {"Vzz_1e21_V_per_m2": -0.34, "asymmetry": 0.0, "Vzz_axis": "along c", "isotope": "7Li", "quadrupole_coupling_size_MHz": 0.329, "highest_NQR_line_MHz": 0.164}, "Li2": {"Vzz_1e21_V_per_m2": -0.27, "asymmetry": 0.2, "Vzz_axis": "at 27° to the line to its nearest atom, an H", "isotope": "7Li", "quadrupole_coupling_size_MHz": 0.266, "highest_NQR_line_MHz": 0.134}, "Ru": {"Vzz_1e21_V_per_m2": 1.76, "asymmetry": 0.0, "isotope": "101Ru", "quadrupole_coupling_size_MHz": 19.6, "highest_NQR_line_MHz": 5.87}, "H": {"Vzz_1e21_V_per_m2": 0.93, "asymmetry": 0.09, "isotope": "2H", "quadrupole_coupling_size_MHz": 0.064, "highest_NQR_line_MHz": 0.05}}}, "structure": {"cell": {"a": 8.108, "c": 9.894}, "sites": [["Li", "6a", 0, 0, 0.25], ["Li", "18e", 0.3851, 0, 0.25], ["Ru", "6b", 0, 0, 0], ["H", "36f", 0.0414, 0.1886, 0.3999]], "relaxed_in": "r²SCAN", "starting_structure": "a calculated one from the Materials Project"}, "ground_state": {"method": "r²SCAN", "program": "dft", "energy_above_hull_meV_per_atom": 0, "magnetic_order": "none"}, "run_times": {"this_property": ["r²SCAN single point with electric field gradients (22 atoms, 256 k-points): 9 s on 4 vCPUs (AMD EPYC)."]}}